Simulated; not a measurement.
{"formula": "Cs2NpF6", "space_group": "P-3m1", "property": "band gap", "method": {"name": "HSE06, without phonons or spin–orbit coupling", "program": "dft", "known_error": "We have no test on such magnets, and in our tests on four magnetic dioxides of actinides HSE06 missed the measured gap by 0.3 eV on average."}, "notes": ["Whether the gap is direct is judged in the zone of the magnetic cell, which is twice as large as the crystal's primitive cell and folds its bands.", "Spin–orbit coupling, which is left out, splits a partly filled f shell, and may change this gap markedly.", "The remaining notes are on the crystal's structure and ground state.", "A partly filled 5f shell has several states in r²SCAN, and a calculation can end in one that is up to 0.1 eV per atom above the lowest, with another gap and another ranking of the magnetic orders.", "The ground state's moments on neptunium are the spins alone, without the orbital moments that spin–orbit coupling brings. The real moments on neptunium, and their order, may be quite different, or they may vanish.", "r²SCAN puts the filled 5f levels of neptunium too high and the empty ones too low, so the real gap may be much wider than r²SCAN's, as it was by 1.5 to 2 eV in our tests of three dioxides.", "r²SCAN can choose the wrong magnetic order, or give one to a crystal that really has none."], "structure": {"cell": {"a": 6.619, "c": 4.943}, "sites": [["Cs", "2d", "1/3", "2/3", 0.2966], ["Np", "1a", 0, 0, 0], ["F", "6i", 0.1604, 0.8396, 0.7666]], "relaxed_in": "r²SCAN", "starting_structure": "a calculated one, made by putting other elements into a structure from the Materials Project or the Crystallography Open Database and relaxing it with the learned potential PET-OMat"}, "values": {"band_gap_eV": 4.16, "gap_type": "direct", "least_direct_gap_eV": 4.16, "band_gap_with_spin_orbit_eV": null}, "ground_state": {"method": "r²SCAN", "program": "dft", "energy_above_hull_meV_per_atom": 0, "band_gap_eV": 1.99, "band_gap_with_spin_orbit_eV": 1.94, "magnetic_order": "antiferromagnetic"}, "notes_on_the_results": {"notes": ["HSE06 with spin–orbit coupling isn't set up here for magnets. The change that the coupling makes in r²SCAN would leave a gap of 4.11 eV, but what it does to this partly filled shell there needn't hold in HSE06."]}, "run_times": {"this_property": ["HSE06 single point with band energies, 2 runs (18 atoms, 24 k-points, bands at 5 k-points, spin-polarised): 6.7 to 30 min each on 16 vCPUs (Intel Xeon).", "PBEsol+U single point, 2 runs (18 atoms, 12 k-points, spin-polarised): 14 s to 2.6 min each on 4 vCPUs (Intel Xeon).", "PBEsol+U search for the lowest filling of the orbitals (18 atoms, 12 k-points, spin-polarised, light settings): 3.3 min on 4 vCPUs (Intel Xeon).", "Together these used 10 vCPU-hours."]}}